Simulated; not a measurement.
{"formula": "KAg2PS4", "space_group": "I-42m", "property": "relaxed structure and ground state", "method": {"name": "PBE", "program": "VASP 6.6.1", "in_general": "The crystal is relaxed with density functional theory in VASP, a plane-wave PAW code, using PBE, a GGA functional, with spin. DFT starts from a learned potential's guess (PET-MAD or PET-OMat) where that lies near the starting structure, and from the starting structure too where the guess goes far. A few collinear magnetic orders are tried wherever a moment survives, and the relaxation keeps the starting symmetry unless such an order lowers it. All this is at 0 K, for perfectly ordered crystals, without zero-point energy, spin–orbit coupling, a Hubbard U or long-range dispersion forces. VASP gives the energies, forces and stresses, and our own optimiser moves the atoms and the cell, with the stress corrected for the finite cutoff."}, "values": {"volume_Å3_per_atom": 23.41, "density_g_per_cm3": 3.67, "formation_energy_eV_per_atom": -0.485, "band_gap_eV": 1.22, "least_direct_gap_eV": 2.0, "magnetic_order": "none"}, "structure": {"cell": {"a": 6.617, "c": 8.556}, "sites": [["K", "2a", 0, 0, 0], ["Ag", "4d", 0, 0.5, 0.25], ["P", "2b", 0, 0, 0.5], ["S", "8i", 0.1823, 0.1823, 0.3626]], "relaxed_in": "PBE", "starting_structure": "a measured one from the Crystallography Open Database", "before_relaxation": {"space_group": "I-42m", "cell": {"a": 6.647, "c": 8.169}, "sites": [["K", "2a", 0, 0, 0], ["Ag", "4d", 0, 0.5, 0.25], ["P", "2b", 0, 0, 0.5], ["S", "8i", 0.1813, 0.1813, 0.3602]]}}, "measured": ["Measured at an unlisted temperature: a = 6.647 Å and c = 8.169 Å (Wu and Bensch, Journal of Solid State Chemistry, 2008; COD 1509658). The relaxed volume is 3.8% larger. In the measured cell, the relaxed fractional coordinates put every atom within 0.03 Å of its measured place."], "notes_on_the_results": {"notes": ["Relaxed KAg₂PS₄: space group I-42m, 8 atoms in the primitive cell, 23.41 Å³ per atom, 3.67 g/cm³", "Neighbours: K has 8 S (4 at 3.20 and 4 at 3.54 Å) [distorted KS₈ triangular dodecahedron]. Ag has 4 S at 2.61 Å [AgS₄, with angles of 98 and 137°]. P has 4 S at 2.07 Å. S has 1 P at 2.07 Å, 2 Ag at 2.61 Å and 2 K at 3.20 and 3.54 Å. The shortest K–Ag distance is 3.94 Å.", "Formation energy: −0.485 eV per atom, from bcc K (space group Im-3m), fcc Ag (space group Fm-3m), black P (space group Cmce; measured enthalpies start from red P or else from white P, which lies higher) and orthorhombic S₈ (space group Fddd).", "Magnetism: no moments survive from a start with parallel spins.", "Band gap (PBE): 1.22 eV, indirect, from the zone-boundary point k = (0, 0, 1) to Γ. The least direct gap is 2.00 eV, at the zone-boundary point k = (0, 0, 1). Here k is in the reciprocal axes of the conventional cell."]}, "run_times": {"this_calculation": ["VASP, PBE single point, 2 runs (8 atoms): 26 s (3×3×3 k-mesh, spin-polarised, light settings) and 32 s (5×5×5 k-mesh) on 16 vCPUs (Intel Xeon).", "The learned potential PET-OMat, finite-difference Hessian to precondition DFT's relaxation (8 atoms): 10 s on 4 vCPUs (AMD EPYC).", "VASP, PBE relaxation (8 atoms, 3×3×3 k-mesh, 3 steps): 39 s on 16 vCPUs (AMD EPYC).", "VASP, PBE single point with band energies (8 atoms, 75 k-points, bands at 79 k-points): 59 s on 16 vCPUs (AMD EPYC).", "Together these used 42 vCPU-minutes."]}}